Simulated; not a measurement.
{"formula": "SrAl2Si2", "space_group": "P-3m1", "property": "orbital make-up of the electronic states", "method": {"name": "r²SCAN, with Löwdin's projections of the states", "program": "our DFT code", "known_error": "In our tests on 61 crystals, our DFT code and VASP agreed within 0.05 eV on a centre and 1 point on a share nine times in ten, but another choice of orbitals often changes a share by 10 to 60% of itself, and typically moves a centre by 0.1 eV, or by 0.3 for an early metal's d and 0.7 for a metal's p."}, "notes": ["Our DFT code projects the states on free atoms' orbitals, made orthogonal by Löwdin's method, and our own script averages over energy, so counts and shares are approximate.", "A shell's centre is the mean energy of the middle 80% of its filled states, over all its element's atoms, and its marks are the means around their 10% and 90% points. Its count includes its share of the bonds, so a formally empty shell has one too.", "Energies are from the Fermi level, and states are counted down to −17 eV. A shell may have gaps between its marks, so its centre is a mean and needn't be a level. Weight in a distant band can pull a mark far out, and the centre too.", "Densities of states are of both spins, and are converged to about 5%, except beside narrow peaks and in dips. Those at the Fermi level are averaged over about 0.1 eV, so beside a steep edge they take in its tail.", "The rest of the states lies in shells that aren't named, such as most elements' outer s, or in no orbital, as between the atoms. Most metals' empty p shells aren't projected on, so their neighbours' counts and shares take in part of that weight.", "The empty d shell of Sr is projected on for the shares, and not for the counts.", "The d shell of Sr is wide enough to take in part of the neighbours' states, so its weight at the Fermi level can be too high."], "caution": "The crystal's structure or ground state is in some doubt; see the notes after the results.", "structure": {"cell": {"a": 4.191, "c": 7.442}, "sites": [["Sr", "1a", 0, 0, 0], ["Al", "2d", "1/3", "2/3", 0.3757], ["Si", "2d", "1/3", "2/3", 0.7226]], "relaxed_in": "r²SCAN", "starting_structure": "a calculated one from the Materials Project"}, "values": {"filled_shells": {"Al 3p": {"electrons_per_atom": 2.0, "centre_eV": -4.38, "lower_mark_eV": -8.9, "upper_mark_eV": -1.5}, "Si 3p": {"electrons_per_atom": 3.5, "centre_eV": -2.61, "lower_mark_eV": -5.3, "upper_mark_eV": -0.9}}, "states_at_the_fermi_level_per_eV_per_atom": 0.081, "mean_states_per_eV_per_atom_in_ranges_from_the_fermi_level": {"−1.5 to 0 eV": 0.36, "−0.3 to 0 eV": 0.076, "0 to 0.3 eV": 0.082, "0 to 1.5 eV": 0.24}, "shares_at_the_fermi_level_percent": {"Si 3p": 43, "Sr 4d": 20, "Al 3p": 16, "the rest": 22}, "states_at_the_fermi_level_per_eV_per_atom_of_its_element": {"Sr 4d": 0.079, "Al 3p": 0.032, "Si 3p": 0.086}}, "ground_state": {"method": "r²SCAN", "program": "our DFT code", "energy_above_hull_meV_per_atom": 0, "magnetic_order": "none"}, "notes_on_the_results": {"notes": ["Within 1.5 eV of the Fermi level the density of states, per eV and atom and averaged over about 0.1 eV, is highest (0.71) at −1.35 eV. Within 1.5 eV of the Fermi level it is lowest (0.059) at −0.05 eV.", "The remaining notes are on the crystal's structure and ground state.", "Learned potentials relaxed some other structures of this formula and put them higher, and DFT didn't calculate them, so one may still be lower."]}, "run_times": {"this_property": ["Our DFT code, r²SCAN single point with density of states, 2 runs (5 atoms, 500 k-points, 2,916-point k-mesh for the density of states): 11 to 17 s each on 4 vCPUs.", "Of these, the runs added for the analysis of the shells used 68 vCPU-seconds.", "Of these, the runs added for the analysis of the Fermi level used 44 vCPU-seconds."]}}